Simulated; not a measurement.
{"formula": "Ti2Fe3Ga", "space_group": "P6_3/mmc", "property": "magnetic moments under pressure", "method": {"name": "r²SCAN, from cells of slightly less and more volume with the shape and atoms relaxed, at 0 K", "program": "dft", "known_error": "In our tests of r²SCAN on three strongly magnetic metals, the net moment's fall with pressure was within 12% of the measured one in two of them, but three times too small in YFe₂, and in 29 crystals whose d ln m/d ln V was 1 or more, another meta-GGA found no magnetic order in half, and typically differed by a factor of two in the rest."}, "notes": ["The remaining notes are on the crystal's structure and ground state.", "r²SCAN can give a metal moments that are too large, or that the real one lacks, and can choose the wrong order."], "structure": {"cell": {"a": 4.828, "c": 8.013}, "sites": [["Ti", "4f", "1/3", "2/3", 0.0652], ["Fe", "6h", 0.8282, 0.6564, 0.25], ["Ga", "2a", 0, 0, 0]], "relaxed_in": "r²SCAN", "starting_structure": "a guess, made by putting other elements into another crystal's structure, and relaxing or resizing it with learned potentials"}, "values": {"log_moment_slope_with_log_volume": 1.64, "hydrostatic_bulk_modulus_GPa": 140}, "ground_state": {"method": "r²SCAN", "program": "dft", "energy_above_hull_meV_per_atom": 0, "magnetic_order": "ferrimagnetic"}, "notes_on_the_results": {"notes": ["With 2% less and more volume (steps of 0.02 in ln V), and the shape and atoms relaxed, in the same magnetic order, the pressure changes by +2.95 and −2.64 GPa, which is a bulk modulus of 140 GPa. Each 1% of volume changes a by 0.30% and c by 0.39%.", "The integral of the spin density's size, which is 1.65 μB per atom, changes by −3.23% when squeezed and by +3.32% when stretched, so d ln m/d ln V is 1.64. The net moment changes by −0.065 and +0.075 μB per formula unit."]}, "run_times": {"this_property": ["r²SCAN relaxation in a fixed cell, 5 runs (12 atoms, 600 k-points, spin-polarised): from 18 s (1 step) to 33 s (3 steps) on 16 vCPUs (Intel Xeon), summing to 2.0 min."]}}